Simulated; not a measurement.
{"formula": "La2RhCuGe2", "space_group": "P-6m2", "property": "Bader charges", "method": {"name": "r²SCAN, with Bader's analysis of the density", "program": "our DFT code", "known_error": "In our tests on over 100 crystals, our DFT code's and VASP's mean charges of an element differed by 0.01 e in the median, and by about 0.3 e at most, in perchlorates, where our DFT code's match a calculation with all the electrons."}, "notes": ["Sites are numbered by element in the order of the structure's list, and are given only where an element's atoms differ by 0.05 e or more.", "A Bader charge is not an oxidation state: in a salt it's usually smaller, and in an alloy it also counts how the atoms share the space.", "Our own script averages the atoms' charges, and gives any maximum of the density on a bond between two like atoms of a non-metal or metalloid to those atoms.", "Electrons between the atoms, as in an electride, count as an atom's unless the density has a maximum there."], "values": {"mean_charges_e": {"La": 1.56, "Rh": -1.06, "Cu": -0.45, "Ge": -0.81}, "charges_of_unlike_sites_e": {"Ge1": -1.07, "Ge2": -0.54}, "mean_basin_volumes_Å3": {"La": 22.5, "Rh": 23.5, "Cu": 18.5, "Ge": 23.6}}, "structure": {"cell": {"a": 4.245, "c": 8.6}, "sites": [["La", "2g", 0, 0, 0.247], ["Rh", "1c", "1/3", "2/3", 0], ["Cu", "1f", "2/3", "1/3", 0.5], ["Ge", "1d", "1/3", "2/3", 0.5], ["Ge", "1e", "2/3", "1/3", 0]], "relaxed_in": "r²SCAN", "starting_structure": "a calculated one from the Open Quantum Materials Database"}, "ground_state": {"method": "r²SCAN", "program": "our DFT code", "energy_above_hull_meV_per_atom": 38, "magnetic_order": "none"}, "run_times": {"this_property": ["Our DFT code, r²SCAN single point with Bader charges (6 atoms, 864 k-points): 24 s on 4 vCPUs (AMD EPYC)."]}}